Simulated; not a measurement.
{"formula": "Cu2CdSnSe2S2", "space_group": "C2", "property": "electronic permittivity and Born charges", "method": {"name": "HSE06 perturbation theory, with the ions held, on the structure from r²SCAN", "program": "dft", "known_error": "In our tests of HSE06 on 19 crystals without moments, the electronic permittivity was typically 2% from the measured one, and at worst 35% too low."}, "notes": ["The structure's stability wasn't tested in HSE06.", "The values leave out spin–orbit coupling.", "The remaining notes are on the crystal's structure and ground state.", "r²SCAN puts Cu's and Ag's filled d levels too high, so such a compound's gap is typically 0.6 to 1.1 eV too narrow, and can close."], "caution": "Some of these results are doubtful; see the notes after them.", "structure": {"cell": {"a": 12.514, "b": 5.706, "c": 5.722, "beta": 116.73}, "sites": [["Cu", "4c", 0.2497, 0, 0.7203], ["Cd", "2a", 0, 0.992, 0], ["Sn", "2b", 0, 0.5105, 0.5], ["Se", "4c", 0.143, 0.2598, 0.8858], ["S", "4c", 0.1374, 0.7453, 0.3945]], "relaxed_in": "r²SCAN", "starting_structure": "a calculated one from the Open Quantum Materials Database"}, "values": {"electronic_permittivity": null, "refractive_index": null, "principal_refractive_indices": null, "birefringence": null, "reflectance_below_the_gap": null, "electronic_polarisability_Å3_per_formula_unit": null, "electronic_permittivity_tensor": null, "born_charges_e": null}, "ground_state": {"method": "r²SCAN", "program": "dft", "energy_above_hull_meV_per_atom": 16, "magnetic_order": "none"}, "notes_on_the_results": {"notes": ["The numbers that follow are only as calculated, and are too unsure to count as results. The response to a field didn't converge with the k-points of our usual mesh, and no finer one was run.", "Electronic permittivity ε∞, with the ions held: 7.20 along b, and from 7.31 to 7.98 in the plane of a and c, with a mean of 7.49. Well below the gap and above the vibrations, the mean gives a refractive index of 2.738, and the birefringence is 0.140.", "Born charges in e, as means over directions: Cu +0.95, Cd +2.34 (principal values +1.99, +2.52 and +2.52), Sn +3.00, Se −1.69 (principal values −2.23, −1.61 and −1.23), S −1.94 (principal values −2.64, −1.86 and −1.32).", "Where the gap without exact exchange is narrow or closed, as it is here, HSE06's electronic permittivity can be far off."]}, "run_times": {"this_property": ["HSE06 single point (8 atoms, 48 k-points): 26 s on 16 vCPUs (AMD EPYC).", "HSE06 DFPT permittivity and Born charges with their ground state (8 atoms, 48 k-points): 21 min on 16 vCPUs (AMD EPYC).", "Together these used 5.8 vCPU-hours."]}}